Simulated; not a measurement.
{"formula": "CsNiCuH6", "space_group": "P312", "property": "band gap", "method": {"name": "HSE06, without phonons or spin–orbit coupling, but for the values that name the coupling", "program": "dft", "known_error": "In our tests on eight compounds of Cr, Fe, Co or Ni without moments, HSE06's gap was always wider than the measured one, by 0.5 to 2.3 eV, about as much as it lay above plain r²SCAN's."}, "notes": ["HSE06's band edges were sought on its k-mesh, at points where the ground state's bands lie at or near their edges, and where its own levels pointed to a narrower gap. So a place that symmetry doesn't fix is usually taken from those bands, and is only rough.", "Coordinates of k are in the reciprocal axes of the conventional cell."], "structure": {"cell": {"a": 4.504, "c": 6.199}, "sites": [["Cs", "1a", 0, 0, 0], ["Ni", "1d", "1/3", "2/3", 0.5], ["Cu", "1f", "2/3", "1/3", 0.5], ["H", "6l", 0.0304, 0.4081, 0.3605]], "relaxed_in": "r²SCAN", "starting_structure": "a calculated one from the Alexandria database"}, "values": {"band_gap_eV": 1.53, "gap_type": "indirect", "valence_top_at": "near k = (0, 0, 0.4)", "conduction_bottom_at": "K", "least_direct_gap_eV": 2.08, "least_direct_gap_at": "near k = (0.33, 0.33, 0.05)", "band_gap_with_spin_orbit_eV": 1.48}, "ground_state": {"method": "r²SCAN", "program": "dft", "energy_above_hull_meV_per_atom": 39, "band_gap_eV": 0.74, "magnetic_order": "none"}, "notes_on_the_results": {"notes": ["The gap with spin–orbit coupling is HSE06's, less the 0.05 eV that the coupling takes from the gap in r²SCAN on this structure."]}, "run_times": {"this_property": ["HSE06 single point with band energies (9 atoms, 180 k-points, bands at 5 k-points): 25 s on 16 vCPUs (Intel Xeon).", "r²SCAN+SOC single point with band energies (9 atoms, 180 k-points, with a search for the band edges over many further k-points): 10 s on 16 vCPUs (Intel Xeon).", "Together these used 9.3 vCPU-minutes.", "Of these, the runs added for a study of the band edges with spin–orbit coupling (methods run: r²SCAN+SOC) used 2.7 vCPU-minutes.", "A calculation may also rest on runs that weren't added for it."]}}